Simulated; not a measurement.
{"material": "amorphous SiO₂/largely crystalline HfO₂ with an oxide layer of 75% Na and 25% Tb", "family": "dipole layers between amorphous silica and largely crystalline hafnia", "design": {"dopant": "Na", "codopant": "Tb", "share": 25}, "added_cations_1e14_per_cm2": {"Na": 5.44, "Tb": 1.81}, "method": "Learned potentials made this structure. NEP89 quenched the two films, and PET-MAD relaxed them, and then, with every mass set to 25 u, melted the middle of the stack at 5000 K, held it at 3200 K for 4.5 ps, cooled it to 1400 K in 9 ps and then to 100 K, and relaxed it. r²SCAN in our DFT code at 500 eV (PAW, Γ point, dipole correction) then relaxed it for up to 12 steps, towards 0.12 eV/Å. Atoms tagged 0 stayed where the potentials put them, and those tagged 2 moved as one body. The undoped stacks' and crystalline oxides' values were calculated beforehand in our DFT code, with the same PAW files. A threshold shift is the vacuum step of a blank, which is the same stack with a layer of HfO₂, less this stack's. The learned potential is poor for open 4f shells, so it melted Y in place of Tb, and only the DFT relaxation tells the two apart. There Tb is trivalent, with its 4f electrons held in the core, so their levels are left out of the gap.", "check_against_measurements": "This method missed its check: for six elements, differences between mean shifts were 0.32 V off, where 0.25 was allowed and predicting no change gives 0.44. That supports a large change's direction, and not its size. The other quantities are unchecked. No measured shift was compared for Na. No measured shift was compared for Tb.", "limits": "There is no silicon channel, gate metal or fixed charge, and the layer was put at the interface by hand. The potentials have no explicit long-range electrostatics. PET-MAD's energies favour large dipoles more than r²SCAN's do, so it probably exaggerates differences between layers. The slab's free faces can set its gap. The melt's height is fixed by an assumed volume for each oxide, which the added thickness mostly repeats.", "note": "This is one small glass. Its step scatters from glass to glass by 0.6 to 1.2 V, depending on the layer, so only the mean of many is a prediction. A state's shares are as our DFT code divides it among the atoms, and another division would give other shares.", "caution": "Some of these results are doubtful; see the notes after them.", "zero_of_the_shifts": "The blank only adds HfO₂ to HfO₂, which should shift nothing, yet its vacuum step lies 0.26 ± 0.05 V from that of the stack with no layer, for an unknown cause. So the zero of these shifts is unsure by about that much, and those from the blank were mostly more negative than the measured ones.", "threshold_shift_of_all_cells_V": {"mean": -1.317, "standard_error": 0.083, "cells": 126, "mean_from_the_stack_with_no_layer": -1.059}, "r2SCAN": {"vacuum_step_hafnia_less_silica_eV": 1.335, "slab_gap_eV": 2.576, "highest_filled_state_shares": {"O": 0.93, "Si": 0.0, "Hf": 0.04, "Tb": 0.02, "Na": 0.01}, "lowest_empty_state_shares": {"O": 0.59, "Si": 0.39, "Hf": 0.0, "Tb": 0.0, "Na": 0.02}, "threshold_shift_V": -2.953, "largest_force_left_eV_per_angstrom": 0.097, "dopants": {"Na": {"effective_coordination_number": 3.79, "oxygen_bond_angstrom": 2.354, "share_of_its_oxygens_on_Si": 0.59, "share_of_its_oxygens_on_Hf": 0.45}, "Tb": {"effective_coordination_number": 4.7, "oxygen_bond_angstrom": 2.263, "share_of_its_oxygens_on_Si": 0.4, "share_of_its_oxygens_on_Hf": 0.6}}, "Si_O_Si_bridges": 45, "oxygens_on_one_Si": 6, "O_O_bonds": 0}, "structure_from_the_learned_potentials": {"cell_angstrom": [10.5, 10.5, 29.0], "elements": "O O O O O O Si Si O Si Si O Si Si O O O Si O O O O O Si O Si O O O O O O Si O O Si Si Si O Si O O O O Si O O O Si O O Si Si Si O Si O O O Si O Si O O O Si O O O Si O O O Hf O Hf O O Hf O O O O O Hf Hf O O O O O O Hf O Hf O O O O Hf O O O O O O Hf Hf Hf Hf O O Hf O O O Hf Hf O O O Hf O O O Hf Hf Hf O Hf O O O Hf Hf O O Hf O O O O O Hf O Tb O Na Na Na Tb O O O Na Na O Na", "tags": "01001011010111000000111110000110010111011001010100001110001000111111111121122112221212221211211211112221111212112222212221212222212112111211211111111111111111", "positions_angstrom": [[6.141, 8.973, 7.643], [1.345, 3.157, 12.775], [9.391, 1.949, 9.403], [10.166, 5.298, 6.597], [0.89, 7.644, 10.143], [6.963, 2.756, 8.756], [8.317, 3.22, 9.535], [1.906, 9.373, 12.712], [1.742, 6.793, 5.825], [4.277, 8.624, 10.784], [8.683, 5.002, 7.203], [9.056, 0.481, 11.526], [7.526, 3.706, 12.64], [3.946, 8.458, 14.919], [5.403, 3.307, 6.798], [3.148, 7.397, 8.002], [1.824, 9.548, 8.326], [3.17, 6.574, 6.597], [3.683, 3.306, 8.776], [4.172, 9.455, 9.393], [5.536, 9.221, 11.581], [8.308, 2.428, 13.311], [9.118, 7.157, 11.384], [3.488, 3.568, 10.388], [4.4, 7.036, 10.556], [0.199, 6.823, 6.348], [8.494, 9.266, 6.919], [4.538, 7.1, 5.869], [6.724, 8.22, 5.348], [3.282, 2.149, 11.224], [2.2, 4.473, 10.722], [7.877, 6.436, 6.982], [0.592, 8.653, 8.913], [0.715, 5.882, 12.255], [10.077, 9.801, 9.397], [9.019, 0.425, 9.917], [0.218, 7.269, 11.581], [6.315, 9.129, 13.018], [7.638, 0.006, 9.158], [7.792, 6.563, 12.074], [4.228, 6.908, 15.082], [3.407, 5.007, 6.849], [8.854, 4.558, 8.777], [3.064, 5.057, 13.279], [5.357, 8.448, 6.286], [8.133, 5.234, 12.981], [4.016, 9.436, 6.628], [3.489, 1.847, 13.922], [8.147, 7.855, 6.137], [7.968, 3.675, 6.518], [6.979, 1.038, 6.81], [7.304, 10.127, 7.631], [2.452, 1.934, 12.748], [5.346, 5.751, 10.262], [7.121, 0.034, 13.093], [4.506, 4.257, 7.765], [0.11, 7.644, 7.749], [5.345, 5.358, 8.678], [7.165, 7.739, 13.021], [3.329, 9.028, 8.077], [9.567, 7.525, 5.369], [6.842, 2.643, 7.146], [7.89, 3.494, 11.048], [1.664, 0.49, 12.515], [3.554, 9.333, 16.182], [8.6, 0.804, 13.086], [4.787, 4.379, 10.908], [2.611, 8.763, 13.985], [6.785, 6.138, 10.875], [1.862, 4.708, 12.337], [0.512, 8.574, 12.506], [2.878, 9.031, 11.451], [10.363, 3.628, 23.65], [3.329, 9.285, 18.2], [10.372, 7.852, 19.787], [10.361, 10.318, 22.125], [5.112, 9.2, 21.837], [6.876, 5.336, 19.926], [5.16, 6.815, 19.503], [5.111, 6.478, 21.638], [5.112, 3.948, 21.828], [6.86, 3.629, 23.648], [1.54, 5.335, 17.971], [8.611, 9.203, 21.832], [4.946, 1.416, 19.56], [6.862, 5.067, 22.118], [10.364, 6.434, 23.59], [10.359, 1.185, 23.602], [9.962, 3.409, 16.342], [1.611, 9.198, 21.833], [10.345, 5.334, 19.973], [8.076, 2.782, 18.301], [1.611, 7.726, 23.222], [3.329, 0.053, 20.02], [3.405, 4.061, 18.261], [8.612, 3.953, 21.836], [7.007, 0.127, 16.485], [1.65, 0.062, 18.047], [8.658, 5.466, 17.901], [6.773, 9.476, 18.066], [5.119, 1.227, 21.641], [8.612, 6.481, 21.635], [3.359, 8.874, 23.652], [6.702, 4.208, 15.973], [1.538, 8.03, 17.833], [9.366, 0.491, 17.797], [6.783, 4.359, 17.935], [1.612, 2.479, 23.227], [8.583, 6.79, 19.483], [5.111, 7.727, 23.225], [3.312, 5.324, 19.969], [1.662, 2.845, 17.97], [10.364, 5.065, 22.119], [3.362, 6.432, 23.594], [1.616, 6.475, 21.636], [10.36, 8.876, 23.649], [3.362, 10.312, 22.124], [10.468, 9.28, 18.351], [6.861, 6.435, 23.593], [6.862, 8.876, 23.651], [8.613, 1.233, 21.641], [1.627, 1.474, 19.49], [1.614, 3.946, 21.832], [6.896, 7.912, 19.764], [3.363, 3.626, 23.649], [3.363, 5.064, 22.119], [8.611, 7.731, 23.22], [5.113, 2.481, 23.223], [3.364, 1.184, 23.593], [8.796, 1.384, 19.513], [1.608, 1.226, 21.644], [6.92, 0.337, 19.764], [5.208, 8.226, 17.952], [6.862, 10.318, 22.126], [10.408, 4.046, 18.191], [10.391, 0.021, 20.03], [3.339, 7.832, 19.659], [8.612, 2.48, 23.227], [4.862, 0.218, 18.034], [10.37, 2.621, 19.705], [6.866, 1.186, 23.601], [3.307, 2.587, 19.801], [5.312, 2.988, 18.38], [1.592, 6.669, 19.503], [6.029, 3.656, 13.125], [4.769, 4.756, 14.771], [5.219, 9.211, 14.176], [4.822, 0.767, 15.81], [2.252, 6.379, 16.136], [1.899, 0.729, 9.996], [8.558, 1.64, 16.129], [8.622, 8.41, 17.953], [5.036, 5.516, 17.979], [3.455, 4.047, 16.251], [8.711, 5.162, 15.494], [1.677, 2.725, 15.672], [9.44, 0.457, 14.366], [5.336, 1.606, 12.574]]}, "structure_after_r2SCAN": {"cell_angstrom": [10.5, 10.5, 29.0], "elements": "O O O O O O Si Si O Si Si O Si Si O O O Si O O O O O Si O Si O O O O O O Si O O Si Si Si O Si O O O O Si O O O Si O O Si Si Si O Si O O O Si O Si O O O Si O O O Si O O O Hf O Hf O O Hf O O O O O Hf Hf O O O O O O Hf O Hf O O O O Hf O O O O O O Hf Hf Hf Hf O O Hf O O O Hf Hf O O O Hf O O O Hf Hf Hf O Hf O O O Hf Hf O O Hf O O O O O Hf O Tb O Na Na Na Tb O O O Na Na O Na", "tags": "01001011010111000000111110000110010111011001010100001110001000111111111121122112221212221211211211112221111212112222212221212222212112111211211111111111111111", "positions_angstrom": [[6.141, 8.973, 7.643], [1.348, 3.194, 12.756], [9.391, 1.949, 9.403], [10.166, 5.298, 6.597], [0.9, 7.644, 10.134], [6.963, 2.756, 8.756], [8.318, 3.218, 9.546], [1.898, 9.411, 12.715], [1.742, 6.793, 5.825], [4.285, 8.631, 10.795], [8.683, 5.002, 7.203], [9.071, 0.489, 11.518], [7.517, 3.706, 12.644], [3.947, 8.542, 14.909], [5.403, 3.307, 6.798], [3.148, 7.397, 8.002], [1.824, 9.548, 8.326], [3.17, 6.574, 6.597], [3.683, 3.306, 8.776], [4.172, 9.455, 9.393], [5.58, 9.215, 11.538], [8.303, 2.428, 13.297], [9.133, 7.144, 11.382], [3.488, 3.575, 10.394], [4.386, 7.041, 10.547], [0.199, 6.823, 6.348], [8.494, 9.266, 6.919], [4.538, 7.1, 5.869], [6.724, 8.22, 5.348], [3.277, 2.166, 11.229], [2.209, 4.496, 10.706], [7.877, 6.436, 6.982], [0.592, 8.653, 8.913], [0.751, 5.91, 12.261], [10.077, 9.801, 9.397], [9.024, 0.427, 9.922], [0.231, 7.279, 11.583], [6.335, 9.14, 12.993], [7.638, 0.006, 9.158], [7.797, 6.563, 12.067], [4.231, 6.992, 15.063], [3.407, 5.007, 6.849], [8.854, 4.558, 8.777], [3.129, 5.064, 13.237], [5.357, 8.448, 6.286], [8.13, 5.234, 12.964], [4.016, 9.436, 6.628], [3.442, 1.817, 13.926], [8.147, 7.855, 6.137], [7.968, 3.675, 6.518], [6.979, 1.038, 6.81], [7.304, 10.127, 7.631], [2.428, 1.954, 12.745], [5.343, 5.758, 10.267], [7.161, 0.028, 13.071], [4.506, 4.257, 7.765], [0.11, 7.644, 7.749], [5.345, 5.358, 8.678], [7.167, 7.738, 13.009], [3.329, 9.028, 8.077], [9.567, 7.525, 5.369], [6.842, 2.643, 7.146], [7.886, 3.502, 11.045], [1.635, 0.517, 12.464], [3.6, 9.45, 16.15], [8.63, 0.81, 13.088], [4.794, 4.381, 10.896], [2.587, 8.804, 13.99], [6.786, 6.157, 10.86], [1.898, 4.732, 12.334], [0.514, 8.6, 12.479], [2.894, 9.069, 11.459], [10.425, 3.686, 23.604], [3.38, 9.348, 18.186], [10.434, 7.918, 19.739], [10.423, 10.376, 22.079], [5.173, 9.258, 21.792], [6.933, 5.391, 19.859], [5.213, 6.861, 19.45], [5.172, 6.536, 21.593], [5.174, 4.006, 21.783], [6.921, 3.687, 23.602], [1.611, 5.389, 17.934], [8.673, 9.261, 21.786], [5.012, 1.465, 19.53], [6.923, 5.125, 22.073], [10.426, 6.492, 23.544], [10.421, 1.243, 23.556], [10.048, 3.479, 16.297], [1.672, 9.256, 21.787], [10.401, 5.399, 19.914], [8.137, 2.835, 18.26], [1.672, 7.784, 23.176], [3.387, 0.113, 19.968], [3.472, 4.1, 18.247], [8.674, 4.011, 21.79], [7.044, 0.163, 16.424], [1.701, 0.124, 18.004], [8.719, 5.529, 17.851], [6.816, 9.526, 18.028], [5.181, 1.285, 21.595], [8.673, 6.539, 21.59], [3.42, 8.932, 23.606], [6.8, 4.217, 15.927], [1.603, 8.084, 17.785], [9.416, 0.552, 17.745], [6.851, 4.417, 17.908], [1.673, 2.537, 23.181], [8.647, 6.855, 19.44], [5.172, 7.785, 23.179], [3.392, 5.383, 19.911], [1.721, 2.904, 17.956], [10.425, 5.123, 22.073], [3.424, 6.49, 23.548], [1.678, 6.533, 21.59], [10.421, 8.934, 23.603], [3.423, 10.37, 22.078], [10.524, 9.336, 18.302], [6.922, 6.493, 23.547], [6.923, 8.934, 23.605], [8.674, 1.291, 21.595], [1.682, 1.526, 19.459], [1.675, 4.004, 21.786], [6.948, 7.971, 19.708], [3.424, 3.684, 23.603], [3.424, 5.122, 22.073], [8.672, 7.789, 23.175], [5.175, 2.539, 23.177], [3.426, 1.242, 23.548], [8.859, 1.434, 19.479], [1.669, 1.284, 21.598], [6.983, 0.395, 19.714], [5.255, 8.273, 17.896], [6.923, 10.376, 22.08], [10.476, 4.105, 18.168], [10.443, 0.08, 19.976], [3.398, 7.89, 19.623], [8.674, 2.538, 23.182], [4.928, 0.268, 18.005], [10.423, 2.676, 19.663], [6.928, 1.244, 23.555], [3.375, 2.639, 19.756], [5.393, 3.043, 18.362], [1.652, 6.731, 19.464], [6.019, 3.665, 13.109], [4.844, 4.84, 14.827], [5.202, 9.265, 14.103], [4.857, 0.885, 15.856], [2.253, 6.425, 16.106], [1.999, 0.639, 10.076], [8.58, 1.726, 16.113], [8.68, 8.463, 17.907], [5.1, 5.571, 17.892], [3.511, 4.036, 16.215], [8.794, 5.227, 15.507], [1.732, 2.696, 15.705], [9.511, 0.48, 14.336], [5.317, 1.596, 12.702]]}, "notes_on_the_results": {"known_limit": "Where our DFT code holds a lanthanide's 4f shell in the core, it uses pslibrary's PAW files with an added f projector. That projector was set by agreement with VASP, so a repeat in VASP isn't wholly independent. "}, "run_times": ["melt and quench of 2 cells with the learned potential PET-MAD, 64 runs (158 atoms): 2,491 to 6,196 s each on 4 vCPUs (AMD EPYC, Intel Xeon).", "r²SCAN relaxation in our DFT code, 127 runs (158 atoms): 100 to 1,220 s each on 16 vCPUs (AMD EPYC, Intel Xeon).", "HSE06 single point in our DFT code, 4 runs (158 atoms): 748 to 918 s each on 16 vCPUs (Intel Xeon)."]}